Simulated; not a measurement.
{"formula": "BaSrH2Se", "space_group": "Cmcm", "property": "electric field gradients and quadrupole couplings", "method": {"name": "r²SCAN", "program": "dft", "known_error": "In our tests on 74 crystals, 83 quadrupole couplings of various elements lay typically 10% from the measured ones, and within 25% four times in five, though small ones can be far off."}, "notes": ["The gradients are for atoms at rest. Vzz is the tensor's principal value of largest size. A coupling is the size of eQVzz/h, for the isotope's tabulated quadrupole moment Q (Stone, IAEA, INDC(NDS)-0833, 2021).", "Our tests had no ²H.", "The remaining notes are on the crystal's structure and ground state.", "The gap in r²SCAN is typically 20 to 30% too narrow, by our tests."], "values": {"sites": {"Ba": {"Vzz_1e21_V_per_m2": 9.37, "asymmetry": 0.23, "Vzz_axis": "along b", "isotope": "137Ba", "quadrupole_coupling_size_MHz": 53.5, "highest_NQR_line_MHz": 27.0}, "Sr": {"Vzz_1e21_V_per_m2": -2.41, "asymmetry": 0.33, "isotope": "87Sr", "quadrupole_coupling_size_MHz": 17.8, "highest_NQR_line_MHz": 2.94}, "H": {"Vzz_1e21_V_per_m2": 0.11, "asymmetry": 0.23, "isotope": "2H", "quadrupole_coupling_size_MHz": 0.0076, "highest_NQR_line_MHz": 0.0062}, "Se": {"Vzz_1e21_V_per_m2": 5.16, "asymmetry": 0.58}}}, "structure": {"cell": {"a": 4.3, "b": 13.315, "c": 8.32}, "sites": [["Ba", "4c", 0, 0.2621, 0.25], ["Sr", "4a", 0, 0, 0], ["H", "8f", 0, 0.1784, 0.5668], ["Se", "4c", 0, 0.5512, 0.25]], "relaxed_in": "r²SCAN", "starting_structure": "a calculated one from the Alexandria database"}, "ground_state": {"method": "r²SCAN", "program": "dft", "energy_above_hull_meV_per_atom": 39, "magnetic_order": "none"}, "run_times": {"this_property": ["r²SCAN single point with electric field gradients (10 atoms, 162 k-points): 15 s on 4 vCPUs (Intel Xeon)."]}}